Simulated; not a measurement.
{"material": "amorphous Hf₀.₅Ti₀.₅O₁.₄₅N₀.₃₆ on GaN", "family": "amorphous insulators on GaN and silicon carbide", "design": {"channel": "GaN", "host": "Hf", "guest": "Ti", "share": 0.5, "nitrogen": 0.2}, "what": "band alignment of amorphous Hf₀.₅Ti₀.₅O₁.₄₅N₀.₃₆ on GaN(0001)", "method": "The line-up is the mean of 10 stacks in r²SCAN, and the insulator's edges are the median of 6 vibrating cells in dielectric-dependent PBE0. All were quenched with the learned potential PET-MAD. The channel's edges are HSE06's, with spin–orbit coupling. The code is our DFT code, but for the channel's lattice and spin–orbit shift and the permittivity, which are VASP's. The interfaces are abrupt, with no interlayer. A stack has a gap if r²SCAN gives it over 0.3 eV at its one k-point. The others are averaged in, and the barriers are unsound if they are the majority. The optical permittivity is from r²SCAN in VASP.", "check_against_measurements": {"summary": "Barriers for holes were compared with 18 photoemission values from three groups, mostly of simple oxides on GaN. A change of insulator within one group's values was 0.63 eV off, against 1.03 eV for predicting no change, but among the metal oxides alone it was hardly better than predicting no change. Barriers for electrons failed the same check (1.6 eV off, no better than no change), and oxynitrides, the interface's own dipole and the other properties are unchecked.", "properties": {"barrier for holes": {"bar": "missed, with an error in a change of 0.63 eV, where 0.5 was allowed and predicting no change gives 1.03", "least_change_taken_as_resolved": "0.65 eV"}}, "failed": {"barrier for electrons": "an error in a change of 1.63 eV, against a bar of 0.50 and 1.60 for predicting no change"}}, "known_limit": "Against 12 measured cases on GaN and SiC, ten of this method's conduction edges were within about 0.8 eV, as often high as low. MgO's was about 3 eV too low, and that of an oxide of Al and Ti 1.5 eV too high. So a change in the barrier for electrons between insulators was no better than predicting none.", "caveats": ["By our own rule, a cell is partly crystallised if its cations' strongest Bragg peak is over half a perfect crystal's. Glassy ones have 0.15 to 0.4 of it, and some lie between.", "The hybrid's gaps of these glasses can miss those of real films by about 2 eV either way. Silica's is 9.9 eV against a measured 8.9 (Afanas'ev and Stesmans, 2000), and MgO's barriers on GaN are 2.3 eV for holes and 0.1 for electrons, against a measured 1.2 and 2.8 (Supardan and colleagues, 2019)."], "against_photoemission": "This very pair wasn't compared. In the check's HfO₂ on GaN, the barrier for holes is 0.31 eV above the median of 2 series of measurements (whose values span 1.3 eV). In the check's TiO₂ on GaN, the insulator's conduction edge over the channel's valence edge is 0.53 eV above one group's measured value, and the barrier for holes is 0.34 eV above one group's measured value. Nitrogen moves the valence edge, and this design may miss by another amount.", "percent_of_stacks_with_a_gap": 90.0, "channel_gap_ev": 3.154, "values": {"electron_barrier_ev": 0.819, "hole_barrier_ev": 0.034, "insulator_gap_ev": 4.006, "density_g_cm3": 6.554, "optical_permittivity": 5.238}, "standard_errors_of_sampling": {"electron_barrier_ev": 0.078, "hole_barrier_ev": 0.096, "insulator_gap_ev": 0.078, "density_g_cm3": 0.055, "optical_permittivity": 0.047}, "partly_crystallised_but_counted_with_the_rest": {"stacks": "0 of 10", "cells_of_the_glass": "0 of 6"}, "definitions": "The barrier for holes is the channel's valence edge less the insulator's, and that for electrons is the insulator's conduction edge less the channel's. By our own rule, the glass's valence edge passes over one filled level for every 20 anions, which in oxides usually puts it 0.2 to 0.7 eV under the highest, and with nitrogen can put it further. Its conduction edge passes over up to as many empty levels that are spread over fewer than ten atoms.", "run_times": ["r²SCAN and HSE06 on the channel's crystal in our DFT code (4 atoms): 11 s on 16 vCPUs (Intel Xeon).", "melt, quench and vibrations of the glass with PET-MAD, 6 runs (107 atoms): 1,925 to 3,617 s each on 4 vCPUs (AMD EPYC).", "r²SCAN relaxation of the glass in our DFT code, 6 runs (107 atoms): 217 to 420 s each on 16 vCPUs (AMD EPYC).", "levels of the glass in our DFT code, once with HSE06 and twice with dielectric-dependent PBE0, 6 runs (107 atoms): 442 to 1,060 s each on 16 vCPUs (AMD EPYC, Intel Xeon).", "melt and quench of the insulator on the channel with PET-MAD, 10 runs (289 atoms): 718 to 3,308 s each on 16 vCPUs (AMD EPYC, Intel Xeon).", "r²SCAN relaxation of the stack in our DFT code, 10 runs (379 atoms): 534 to 1,065 s each on 16 vCPUs (AMD EPYC, Intel Xeon)."]}